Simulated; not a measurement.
{"formula": "MgTa2Ir2", "space_group": "P4/mbm", "property": "orbital make-up of the electronic states", "method": {"name": "r²SCAN, with Löwdin's projections of the states", "program": "our DFT code", "known_error": "In our tests on 61 crystals, our DFT code and VASP agreed within 0.05 eV on a centre and 1 point on a share nine times in ten, but another choice of orbitals often changes a share by 10 to 60% of itself, and typically moves a centre by 0.1 eV, or by 0.3 for an early metal's d and 0.7 for a metal's p."}, "notes": ["Our DFT code projects the states on free atoms' orbitals, made orthogonal by Löwdin's method, and our own script averages over energy, so counts and shares are approximate.", "A shell's centre is the mean energy of the middle 80% of its filled states, over all its element's atoms, and its marks are the means around their 10% and 90% points. Its count includes its share of the bonds, so a formally empty shell has one too.", "Energies are from the Fermi level, and states are counted down to −12 eV, or −17 for Ta 5d. A shell may have gaps between its marks, so its centre is a mean and needn't be a level. Weight in a distant band can pull a mark far out, and the centre too.", "Densities of states are of both spins, and are converged to about 5%, except beside narrow peaks and in dips. Those at the Fermi level are averaged over about 0.1 eV, so beside a steep edge they take in its tail.", "The rest of the states lies in shells that aren't named, such as most elements' outer s, or in no orbital, as between the atoms. Most metals' empty p shells aren't projected on, so their neighbours' counts and shares take in part of that weight.", "These states are calculated without spin–orbit coupling, which would split Ir 5d and Ta 5d."], "structure": {"cell": {"a": 7.643, "c": 2.956}, "sites": [["Mg", "2a", 0, 0, 0], ["Ta", "4h", 0.1624, 0.6624, 0.5], ["Ir", "4g", 0.3679, 0.8679, 0]], "relaxed_in": "r²SCAN", "starting_structure": "a calculated one from the Alexandria database"}, "values": {"filled_shells": {"Ta 5d": {"electrons_per_atom": 4.1, "centre_eV": -3.04, "lower_mark_eV": -5.7, "upper_mark_eV": -0.5}, "Ir 5d": {"electrons_per_atom": 7.9, "centre_eV": -3.69, "lower_mark_eV": -5.6, "upper_mark_eV": -1.8}}, "states_at_the_fermi_level_per_eV_per_atom": 0.57, "mean_states_per_eV_per_atom_in_ranges_from_the_fermi_level": {"−1.5 to 0 eV": 0.6, "−0.3 to 0 eV": 0.6, "0 to 0.3 eV": 0.5, "0 to 1.5 eV": 0.56}, "shares_at_the_fermi_level_percent": {"Ta 5d": 59, "Ir 5d": 23, "the rest": 18}, "states_at_the_fermi_level_per_eV_per_atom_of_its_element": {"Ta 5d": 0.84, "Ir 5d": 0.33}}, "ground_state": {"method": "r²SCAN", "program": "our DFT code", "energy_above_hull_meV_per_atom": 120, "magnetic_order": "none"}, "notes_on_the_results": {"notes": ["Within 1.5 eV of the Fermi level the density of states, per eV and atom and averaged over about 0.1 eV, is highest (1.08) at the upper end of that range. Within 1.5 eV of the Fermi level it is lowest (0.40) at +0.90 eV."]}, "run_times": {"this_property": ["Our DFT code, r²SCAN single point with density of states (10 atoms, 300 k-points, 1,782-point k-mesh for the density of states): 23 s on 16 vCPUs (Intel Xeon)."]}}